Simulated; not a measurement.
{"series": "Hf0.5Zr0.5O2 with n Mn on cation sites and n anion vacancies, in a cell of 32 formula units, stress-free", "what_changes": "the number n", "about": "These values are gathered from the members' own records, and the series may have further members that aren't given here. A pair of members is compared in the methods that have both. The methods disagree on it if two put it in opposite orders, each by more than any stated margin, and it's otherwise too close to tell if one is within that margin. Signs are counted likewise. A percentage is null where the mean size is within the margin. Agreement between methods doesn't show that they're right.", "quantities": [{"quantity": "the monoclinic (P2₁/c) phase's energy over the polar phase's, in meV per formula unit", "methods_and_checks": ["DFT, from structures that the learned potential PET-MAD proposed. Each semilocal functional has its own relaxations, and any other method is a single point on those of r²SCAN+rVV10. The nearest checks against measurements follow, for r²SCAN+rVV10. The tetragonal phase's energy over the monoclinic's at 0 K, against the heats of that change in hot HfO2 and ZrO2: 28% too high on 2 values (mark 30%); the change is 98% off. This missed our marks. Whether the dopants with which one lab found a high remanent polarisation (Y, La, Sr, Ba, Nd, Sm and Er) favour polar over monoclinic HfO2, at 6.25%, more than those with a low one (Al, Ga, In, Mg, Co and Ni): 42 of 42 pairs go the right way. This met our marks. The order within either group wasn't tested. Which way HfO2's phases move with more Y, Sr, Ba, Mg or Ce, against experiment: 5 of 6 go the right way. This met our marks. The wrong one is Mg's."], "members": [{"member": "n = 0 (Hf16Zr16O64)", "r²SCAN+rVV10": -38.9, "r²SCAN": -55.7, "PBEsol": -56.4, "LDA": -44.2, "HSE06": -65.6}, {"member": "n = 1 (Zr16Hf15MnO63)", "r²SCAN+rVV10": -37.2, "r²SCAN": -53.6, "PBEsol": -53.8, "LDA": -41.6, "HSE06": -65.0}, {"member": "n = 2 (Hf15Zr15Mn2O62)", "r²SCAN": -52.4, "PBEsol": -52.6, "LDA": -40.9, "HSE06": -64.6}, {"member": "n = 3 (Zr15Hf14Mn3O61)", "r²SCAN": -45.9, "PBEsol": -45.4, "LDA": -33.3, "HSE06": -56.6}]}, {"quantity": "the tetragonal (P4₂/nmc) phase's energy over the polar phase's, in meV per formula unit", "methods_and_checks": ["DFT, from structures that the learned potential PET-MAD proposed. Each semilocal functional has its own relaxations, and any other method is a single point on those of r²SCAN+rVV10. The nearest checks against measurements follow, for r²SCAN+rVV10. The tetragonal phase's energy over the monoclinic's at 0 K, against the heats of that change in hot HfO2 and ZrO2: 28% too high on 2 values (mark 30%); the change is 98% off. This missed our marks. Whether the dopants with which one lab found a high remanent polarisation (Y, La, Sr, Ba, Nd, Sm and Er) favour polar over monoclinic HfO2, at 6.25%, more than those with a low one (Al, Ga, In, Mg, Co and Ni): 42 of 42 pairs go the right way. This met our marks. The order within either group wasn't tested. Which way HfO2's phases move with more Y, Sr, Ba, Mg or Ce, against experiment: 5 of 6 go the right way. This met our marks. The wrong one is Mg's."], "members": [{"member": "n = 0 (Hf16Zr16O64)", "r²SCAN+rVV10": 53.9, "r²SCAN": 56.4, "PBEsol": 50.5, "LDA": 39.2, "HSE06": 54.2}, {"member": "n = 1 (Zr16Hf15MnO63)", "r²SCAN+rVV10": 39.6, "r²SCAN": 42.8, "PBEsol": 37.8, "LDA": 25.7, "HSE06": 40.1}, {"member": "n = 2 (Hf15Zr15Mn2O62)", "r²SCAN": 16.5, "PBEsol": 10.7, "LDA": -1.8, "HSE06": 12.4}, {"member": "n = 3 (Zr15Hf14Mn3O61)", "note": "Its own record lists a doubt. The cell that is listed as tetragonal is so only on average. It has distorted with the cell's own period, and only 44% of the Hf and Zr that could have eight bonds keep them. An undistorted tetragonal phase would lie higher. In the tetragonal phase the DFT code warned of lower_energy_magnetic_state.", "r²SCAN": -24.9, "PBEsol": -24.4, "LDA": -31.3, "HSE06": -30.1}]}, {"quantity": "the polar phase's gap, in eV", "methods_and_checks": ["DFT, from structures that the learned potential PET-MAD proposed. Each semilocal functional has its own relaxations, and any other method is a single point on those of r²SCAN+rVV10. The gap counts a defect's level. The nearest checks against measurements follow. The HSE06 gap, against a film of Hf0.5Zr0.5O2: 6% too high on 1 value (mark 10%). This met our marks."], "members": [{"member": "n = 0 (Hf16Zr16O64)", "r²SCAN+rVV10": 4.58, "r²SCAN": 4.58, "PBEsol": 4.03, "LDA": 4.05, "HSE06": 5.72}, {"member": "n = 1 (Zr16Hf15MnO63)", "r²SCAN+rVV10": 2.12, "r²SCAN": 2.22, "PBEsol": 1.47, "LDA": 1.14, "HSE06": 3.62}, {"member": "n = 2 (Hf15Zr15Mn2O62)", "r²SCAN+rVV10": 2.07, "r²SCAN": 2.16, "PBEsol": 1.4, "LDA": 1.06, "HSE06": 3.58}, {"member": "n = 3 (Zr15Hf14Mn3O61)", "r²SCAN+rVV10": 1.62, "r²SCAN": 1.76, "PBEsol": 0.87, "LDA": 0.45, "HSE06": 3.17}], "agreement": {"margin": 0.03, "all methods": {"on_each_member's_sign": {"agree": 4, "disagree": 0}, "on_each_pair's_order": {"agree": 6, "disagree": 0}}, "r²SCAN against r²SCAN+rVV10": {"on_each_member's_sign": {"agree": 4, "disagree": 0}, "on_each_pair's_order": {"agree": 6, "disagree": 0}, "mean_difference": 0.0825, "mean_absolute_difference_as_percent_of_the_mean_size": 3.2, "mean_absolute_difference_in_changes_between_members_as_percent_of_their_mean_size": 4.8}, "PBEsol against r²SCAN+rVV10": {"on_each_member's_sign": {"agree": 4, "disagree": 0}, "on_each_pair's_order": {"agree": 6, "disagree": 0}, "mean_difference": -0.655, "mean_absolute_difference_as_percent_of_the_mean_size": 25.2, "mean_absolute_difference_in_changes_between_members_as_percent_of_their_mean_size": 6.9}, "LDA against r²SCAN+rVV10": {"on_each_member's_sign": {"agree": 4, "disagree": 0}, "on_each_pair's_order": {"agree": 6, "disagree": 0}, "mean_difference": -0.923, "mean_absolute_difference_as_percent_of_the_mean_size": 35.5, "mean_absolute_difference_in_changes_between_members_as_percent_of_their_mean_size": 21.8}, "HSE06 against r²SCAN+rVV10": {"on_each_member's_sign": {"agree": 4, "disagree": 0}, "on_each_pair's_order": {"agree": 6, "disagree": 0}, "mean_difference": 1.42, "mean_absolute_difference_as_percent_of_the_mean_size": 54.9, "mean_absolute_difference_in_changes_between_members_as_percent_of_their_mean_size": 13.9}}}, {"quantity": "the barrier to uniform reversal by the tetragonal structure, in meV per formula unit", "methods_and_checks": ["DFT, from structures that the learned potential PET-MAD proposed. Each semilocal functional has its own relaxations, and any other method is a single point on those of r²SCAN+rVV10. A barrier is its top over the starting state, so it leaves out the larger climb from any lower structure on the way. Barriers have no measured values. The nearest checks against measurements follow, for r²SCAN+rVV10. The steepest slope of a uniform reversal's energy against its polarisation, on the route where it's least, against the coercive fields along c of (111) HfO2 films with Ce, Y or Zr: 7.7 times as large on 5 values (mark 50%). This missed our marks. Films switch by nuclei and moving walls."], "members": [{"member": "n = 0 (Hf16Zr16O64)", "r²SCAN+rVV10": 62.2, "r²SCAN": 61.1, "PBEsol": 59.2, "LDA": 56.9, "HSE06": 59.4}, {"member": "n = 1 (Zr16Hf15MnO63)", "r²SCAN+rVV10": 50.2, "r²SCAN": 50.2, "PBEsol": 48.2, "LDA": 44.8, "HSE06": 47.0}, {"member": "n = 2 (Hf15Zr15Mn2O62)", "r²SCAN+rVV10": 43.6, "r²SCAN": 43.8, "PBEsol": 41.6, "LDA": 37.8, "HSE06": 40.3}, {"member": "n = 3 (Zr15Hf14Mn3O61)", "note": "No value, as the reversed state relaxed to a structure nearer to the tetragonal phase."}], "agreement": {"margin": 2.0, "all methods": {"on_each_member's_sign": {"agree": 3, "disagree": 0}, "on_each_pair's_order": {"agree": 3, "disagree": 0}}, "r²SCAN against r²SCAN+rVV10": {"on_each_member's_sign": {"agree": 3, "disagree": 0}, "on_each_pair's_order": {"agree": 3, "disagree": 0}, "mean_difference": -0.3, "mean_absolute_difference_as_percent_of_the_mean_size": 0.8, "mean_absolute_difference_in_changes_between_members_as_percent_of_their_mean_size": 7.0}, "PBEsol against r²SCAN+rVV10": {"on_each_member's_sign": {"agree": 3, "disagree": 0}, "on_each_pair's_order": {"agree": 3, "disagree": 0}, "mean_difference": -2.33, "mean_absolute_difference_as_percent_of_the_mean_size": 4.5, "mean_absolute_difference_in_changes_between_members_as_percent_of_their_mean_size": 5.4}, "LDA against r²SCAN+rVV10": {"on_each_member's_sign": {"agree": 3, "disagree": 0}, "on_each_pair's_order": {"agree": 3, "disagree": 0}, "mean_difference": -5.5, "mean_absolute_difference_as_percent_of_the_mean_size": 10.6, "mean_absolute_difference_in_changes_between_members_as_percent_of_their_mean_size": 2.7}, "HSE06 against r²SCAN+rVV10": {"on_each_member's_sign": {"agree": 3, "disagree": 0}, "on_each_pair's_order": {"agree": 3, "disagree": 0}, "mean_difference": -3.1, "mean_absolute_difference_as_percent_of_the_mean_size": 6.0, "mean_absolute_difference_in_changes_between_members_as_percent_of_their_mean_size": 2.7}}}, {"quantity": "the barrier to uniform reversal across the cation planes, in meV per formula unit", "methods_and_checks": ["DFT, from structures that the learned potential PET-MAD proposed. Each semilocal functional has its own relaxations, and any other method is a single point on those of r²SCAN+rVV10. A barrier is its top over the starting state, so it leaves out the larger climb from any lower structure on the way. Barriers have no measured values. The nearest checks against measurements follow, for r²SCAN+rVV10. The steepest slope of a uniform reversal's energy against its polarisation, on the route where it's least, against the coercive fields along c of (111) HfO2 films with Ce, Y or Zr: 7.7 times as large on 5 values (mark 50%). This missed our marks. Films switch by nuclei and moving walls."], "members": [{"member": "n = 0 (Hf16Zr16O64)", "r²SCAN+rVV10": 148.2, "r²SCAN": 161.8, "PBEsol": 152.4, "LDA": 148.3, "HSE06": 181.5}, {"member": "n = 1 (Zr16Hf15MnO63)", "r²SCAN+rVV10": 144.5, "r²SCAN": 156.3, "PBEsol": 145.9, "LDA": 143.2, "HSE06": 174.3}, {"member": "n = 2 (Hf15Zr15Mn2O62)", "r²SCAN+rVV10": 138.7, "r²SCAN": 148.2, "PBEsol": 137.6, "LDA": 134.7, "HSE06": 164.4}, {"member": "n = 3 (Zr15Hf14Mn3O61)", "note": "No value, as the reversed state relaxed to a structure nearer to the tetragonal phase."}], "agreement": {"margin": 2.0, "all methods": {"on_each_member's_sign": {"agree": 3, "disagree": 0}, "on_each_pair's_order": {"agree": 3, "disagree": 0}}, "r²SCAN against r²SCAN+rVV10": {"on_each_member's_sign": {"agree": 3, "disagree": 0}, "on_each_pair's_order": {"agree": 3, "disagree": 0}, "mean_difference": 11.6, "mean_absolute_difference_as_percent_of_the_mean_size": 8.1, "mean_absolute_difference_in_changes_between_members_as_percent_of_their_mean_size": 43.2}, "PBEsol against r²SCAN+rVV10": {"on_each_member's_sign": {"agree": 3, "disagree": 0}, "on_each_pair's_order": {"agree": 3, "disagree": 0}, "mean_difference": 1.5, "mean_absolute_difference_as_percent_of_the_mean_size": 1.6, "mean_absolute_difference_in_changes_between_members_as_percent_of_their_mean_size": 55.8}, "LDA against r²SCAN+rVV10": {"on_each_member's_sign": {"agree": 3, "disagree": 0}, "on_each_pair's_order": {"agree": 3, "disagree": 0}, "mean_difference": -1.73, "mean_absolute_difference_as_percent_of_the_mean_size": 1.3, "mean_absolute_difference_in_changes_between_members_as_percent_of_their_mean_size": 43.2}, "HSE06 against r²SCAN+rVV10": {"on_each_member's_sign": {"agree": 3, "disagree": 0}, "on_each_pair's_order": {"agree": 3, "disagree": 0}, "mean_absolute_difference_as_percent_of_the_mean_size": 20.6, "mean_absolute_difference_in_changes_between_members_as_percent_of_their_mean_size": 80.0}}}, {"quantity": "the barrier on the lowest free path found, in meV per formula unit", "methods_and_checks": ["DFT, from structures that the learned potential PET-MAD proposed. Each semilocal functional has its own relaxations, and any other method is a single point on those of r²SCAN+rVV10. A barrier is its top over the starting state, so it leaves out the larger climb from any lower structure on the way. On a free path the rows of atoms needn't reverse in step, so its barrier depends on the cell's size. The main method is r²SCAN+rVV10. The other methods have only the saddle that is highest in the main one. Barriers have no measured values. The nearest checks against measurements follow, for r²SCAN+rVV10. The steepest slope of a uniform reversal's energy against its polarisation, on the route where it's least, against the coercive fields along c of (111) HfO2 films with Ce, Y or Zr: 7.7 times as large on 5 values (mark 50%). This missed our marks. Films switch by nuclei and moving walls."], "members": [{"member": "n = 0 (Hf16Zr16O64)", "r²SCAN+rVV10": 56.8, "r²SCAN": 61.4, "PBEsol": 56.3, "LDA": 55.9}, {"member": "n = 1 (Zr16Hf15MnO63)", "r²SCAN+rVV10": 47.0, "r²SCAN": 47.5, "PBEsol": 45.3, "LDA": 40.7, "HSE06": 44.8}, {"member": "n = 2 (Hf15Zr15Mn2O62)", "r²SCAN+rVV10": 32.8, "r²SCAN": 37.4, "PBEsol": 34.1, "LDA": 33.3, "HSE06": 41.7}, {"member": "n = 3 (Zr15Hf14Mn3O61)", "note": "No value, for a reason that its own record gives."}]}, {"quantity": "the polarisation that reverses by the tetragonal structure, in μC/cm²", "methods_and_checks": ["DFT, from structures that the learned potential PET-MAD proposed. Each semilocal functional has its own relaxations, and any other method is a single point on those of r²SCAN+rVV10. The nearest checks against measurements follow, for r²SCAN+rVV10. The polarisation by the tetragonal route, against spontaneous ones inferred from Y-doped HfO2 films: 12% off on 3 values (mark 20%). This met our marks. That polarisation, against √3 times the remanent one of (111) HfO2 films with Ce, Y or Zr: 2.1 times as large on 5 values (mark 20%); the changes are 46% off; 2 of 2 go the right way. This missed our marks. A remanent value counts only the part of a film that is polar and switches."], "members": [{"member": "n = 0 (Hf16Zr16O64)", "r²SCAN+rVV10": 53.8, "r²SCAN": 52.0, "PBEsol": 54.5, "LDA": 56.7}, {"member": "n = 1 (Zr16Hf15MnO63)", "r²SCAN+rVV10": 49.8, "r²SCAN": 48.0, "PBEsol": 50.4, "LDA": 52.4}, {"member": "n = 2 (Hf15Zr15Mn2O62)", "r²SCAN+rVV10": 45.9, "r²SCAN": 44.2, "PBEsol": 46.5, "LDA": 48.3}, {"member": "n = 3 (Zr15Hf14Mn3O61)", "note": "No value, as the reversed state relaxed to a structure nearer to the tetragonal phase."}], "agreement": {"margin": 0.3, "all methods": {"on_each_member's_sign": {"agree": 3, "disagree": 0}, "on_each_pair's_order": {"agree": 3, "disagree": 0}}, "r²SCAN against r²SCAN+rVV10": {"on_each_member's_sign": {"agree": 3, "disagree": 0}, "on_each_pair's_order": {"agree": 3, "disagree": 0}, "mean_difference": -1.77, "mean_absolute_difference_as_percent_of_the_mean_size": 3.5, "mean_absolute_difference_in_changes_between_members_as_percent_of_their_mean_size": 1.3}, "PBEsol against r²SCAN+rVV10": {"on_each_member's_sign": {"agree": 3, "disagree": 0}, "on_each_pair's_order": {"agree": 3, "disagree": 0}, "mean_difference": 0.633, "mean_absolute_difference_as_percent_of_the_mean_size": 1.3, "mean_absolute_difference_in_changes_between_members_as_percent_of_their_mean_size": 1.3}, "LDA against r²SCAN+rVV10": {"on_each_member's_sign": {"agree": 3, "disagree": 0}, "on_each_pair's_order": {"agree": 3, "disagree": 0}, "mean_difference": 2.63, "mean_absolute_difference_as_percent_of_the_mean_size": 5.3, "mean_absolute_difference_in_changes_between_members_as_percent_of_their_mean_size": 6.3}}}, {"quantity": "the polarisation that reverses across the cation planes, in μC/cm²", "methods_and_checks": ["DFT, from structures that the learned potential PET-MAD proposed. Each semilocal functional has its own relaxations, and any other method is a single point on those of r²SCAN+rVV10. The nearest checks against measurements follow, for r²SCAN+rVV10. The polarisation by the tetragonal route, against spontaneous ones inferred from Y-doped HfO2 films: 12% off on 3 values (mark 20%). This met our marks. That polarisation, against √3 times the remanent one of (111) HfO2 films with Ce, Y or Zr: 2.1 times as large on 5 values (mark 20%); the changes are 46% off; 2 of 2 go the right way. This missed our marks. A remanent value counts only the part of a film that is polar and switches."], "members": [{"member": "n = 0 (Hf16Zr16O64)", "r²SCAN+rVV10": 67.3, "r²SCAN": 68.5, "PBEsol": 67.0, "LDA": 66.7}, {"member": "n = 1 (Zr16Hf15MnO63)", "r²SCAN+rVV10": 65.8, "r²SCAN": 67.2, "PBEsol": 65.9, "LDA": 65.8}, {"member": "n = 2 (Hf15Zr15Mn2O62)", "r²SCAN+rVV10": 64.2, "r²SCAN": 65.5, "PBEsol": 64.5, "LDA": 64.7}, {"member": "n = 3 (Zr15Hf14Mn3O61)", "note": "No value, as the reversed state relaxed to a structure nearer to the tetragonal phase."}], "agreement": {"margin": 0.3, "all methods": {"on_each_member's_sign": {"agree": 3, "disagree": 0}, "on_each_pair's_order": {"agree": 3, "disagree": 0}}, "r²SCAN against r²SCAN+rVV10": {"on_each_member's_sign": {"agree": 3, "disagree": 0}, "on_each_pair's_order": {"agree": 3, "disagree": 0}, "mean_difference": 1.3, "mean_absolute_difference_as_percent_of_the_mean_size": 2.0, "mean_absolute_difference_in_changes_between_members_as_percent_of_their_mean_size": 6.5}, "PBEsol against r²SCAN+rVV10": {"on_each_member's_sign": {"agree": 3, "disagree": 0}, "on_each_pair's_order": {"agree": 3, "disagree": 0}, "mean_difference": 0.0333, "mean_absolute_difference_as_percent_of_the_mean_size": 0.4, "mean_absolute_difference_in_changes_between_members_as_percent_of_their_mean_size": 19.4}, "LDA against r²SCAN+rVV10": {"on_each_member's_sign": {"agree": 3, "disagree": 0}, "on_each_pair's_order": {"agree": 3, "disagree": 0}, "mean_difference": -0.0333, "mean_absolute_difference_as_percent_of_the_mean_size": 0.6, "mean_absolute_difference_in_changes_between_members_as_percent_of_their_mean_size": 35.5}}}]}